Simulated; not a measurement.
{"formula": "Ca2CuO3", "space_group": "Immm", "property": "sound speeds, the Debye temperature, and rough estimates of the thermal conductivity", "method": {"name": "Christoffel's equation for sound, starting from the crystal as relaxed in MS2", "program": "VASP 6.6.1", "run_in": "MS2", "by_quantity": ["Debye temperature, longitudinal speed of sound, transverse speed of sound: MS2, from the elastic constants"], "in_general": "The elastic constants, from strained cells in the ground state's own method, give the speeds and the Debye temperature. Cahill's model gives the conductivity of a glass, and Slack's formula a rough one for the crystal, with no scattering calculated and the anharmonicity guessed from Poisson's ratio. In our test on 51 measured crystals, with r²SCAN's elastic constants, Slack's was typically off by a factor of 2.6, either way. The ground state's own program gives the stresses. Our own scripts fit the elastic constants to them, and apply the published formulas."}, "values": {"longitudinal_sound_speed_of_a_polycrystal_in_km/s": 7.08, "shear_sound_speed_of_a_polycrystal_in_km/s": 4.03, "Debye_mean_of_the_sound_speeds_in_km/s": 4.39, "highest_sound_speed_in_any_direction_in_km/s": 8.47, "lowest_sound_speed_in_any_direction_in_km/s": 3.11, "acoustic_impedance_of_a_polycrystal_in_MRayl": 30.3, "Debye_temperature_from_the_elastic_constants_in_K": 565, "least_lattice_thermal_conductivity_at_300_K_by_Cahill's_model_in_W/(m_K)": 1.26, "lattice_thermal_conductivity_at_300_K_by_Slack's_formula_in_W/(m_K)": 17.8}, "structure": {"cell": {"a": 3.251, "b": 3.782, "c": 12.127}, "sites": [["Ca", "4i", 0, 0, 0.3507], ["Cu", "2a", 0, 0, 0], ["O", "2d", 0.5, 0, 0.5], ["O", "4i", 0, 0, 0.1605]], "relaxed_in": "MS2", "starting_structure": "a measured one from the Crystallography Open Database"}, "notes_on_the_results": {"notes": ["Sound, from the elastic constants by VASP's MS2: in a polycrystal 7.08 km/s lengthwise and 4.03 in shear, from a bulk modulus of 122 GPa, a shear modulus of 69.5 GPa and a density of 4.27 g/cm³. Its acoustic impedance is 30.3 MRayl.", "The three waves' speeds in km/s are 6.61, 3.35 and 3.11 along a; 8.00, 5.08 and 3.11 along b; 7.96, 5.08 and 3.35 along c. Over all directions they range from 3.11 to 8.47.", "Debye temperature: 565 K, from a mean speed of 4.39 km/s, which is over the single crystal's directions and weights the slowest waves most.", "Cahill's model gives 1.26 W/(m K) at 300 K for the conductivity that its lattice would have as a glass, which is roughly the least that it could have.", "Slack's formula gives 18 W/(m K) at 300 K, for 6 atoms in the primitive cell and a Grüneisen parameter of 1.55, which is only guessed from Poisson's ratio, 0.26. No scattering of phonons was calculated."]}, "run_times": {"this_calculation": ["The learned potential PET-OMat, finite-difference Hessian to precondition DFT's relaxation, 9 runs (12 atoms): 7 to 11 s each on 4 vCPUs (Intel Xeon), summing to 73 s.", "VASP, MS2 relaxation in a fixed cell for the elastic constants, 5 runs (12 atoms, 135 k-points, spin-polarised, 2 steps): 7.6 to 15 min each on 16 vCPUs, summing to 49 min.", "VASP, MS2 relaxation in a fixed cell for the elastic constants, 4 runs (12 atoms, 135 k-points, spin-polarised): from 7.1 min (2 steps) to 18 min (3 steps) on 32 vCPUs (AMD EPYC), summing to 48 min.", "Together these used 39 vCPU-hours."]}}